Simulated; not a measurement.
{"formula": "CeCuSi", "space_group": "P6_3/mmc", "property": "phonon spectrum", "method": {"name": "harmonic phonons by finite displacements in r²SCAN", "program": "The DFT code for the forces and phonopy 4.13 for the interpolation, with our own scripts for the force constants and sums", "known_error": "Our tests against measurement had no spectrum whose electrons changed their state."}, "notes": ["Wavevectors q are in the reciprocal axes of the conventional cell.", "The remaining notes are on the crystal's structure and ground state.", "r²SCAN leaves the 4f electron of trivalent Ce at the Fermi level, which can make an insulator a metal. A partly filled 4f shell has several states in r²SCAN, and a calculation can end in one that is up to 0.1 eV per atom above the lowest.", "r²SCAN can give a metal moments that are too large, or that the real one lacks, and can choose the wrong order."], "caution": "Some of these results are doubtful; see the notes after them.", "values": {"has_imaginary_modes": null, "highest_frequency_cm-1": null, "mean_frequency_cm-1": null, "zero_point_energy_meV_per_atom": null, "vibrational_entropy_J_per_K_mol_atoms": null, "isochoric_heat_capacity_J_per_K_mol_atoms": null}, "structure": {"cell": {"a": 4.167, "c": 8.175}, "sites": [["Ce", "2a", 0, 0, 0], ["Cu", "2c", "1/3", "2/3", 0.25], ["Si", "2d", "1/3", "2/3", 0.75]], "relaxed_in": "r²SCAN", "starting_structure": "a measured one from the Crystallography Open Database"}, "ground_state": {"method": "r²SCAN", "program": "dft", "energy_above_hull_meV_per_atom": 0, "magnetic_order": "ferromagnetic", "kind_of_order_is_decided_in_this_method": false}, "notes_on_the_results": {"notes": ["The spectrum isn't settled, since shifts of the atoms by about 0.003 Å changed the energy or the moments by more than harmonic forces allow.", "So the following numbers, which the forces give all the same, don't count as values. They may be far off, and show neither that the crystal is stable nor that it would distort. They were found by frozen waves at 8 distinct wavevectors, interpolated by phonopy from a superlattice that is at least 16 Å across. The lowest mode is 12i cm⁻¹ at q = (1/4, 0, 1/2).", "At Γ the optical modes are at 90 (×2), 102, 104, 110 (×2), 133 (×2), 138, 157, 205, 294 (×2) and 301 (×2) cm⁻¹. The whole spectrum's top is 327 cm⁻¹.", "On the zone's boundary, where a wave doubles the cell, the lowest mode at each point is 55 cm⁻¹ at A, 77 cm⁻¹ at M and 90 cm⁻¹ at L.", "With every imaginary mode, which is 0.1% of all, taken as a real one of the same size, the sums over the zone give a mean frequency of 162 cm⁻¹, a zero-point energy of 30.1 meV per atom, and at 298 K an entropy of 35.4 and a heat capacity of 23.4 J/(K·mol of atoms). The lowest gap in the spectrum runs from 205 to 294 cm⁻¹.", "The remaining notes are on the crystal's structure and ground state.", "Learned potentials relaxed some other structures of this formula and put them higher, and DFT didn't calculate them, so one may still be lower.", "The magnetic order is undecided, since the lowest states are too close to rank with confidence."]}, "run_times": {"this_property": ["r²SCAN single point (6 atoms, 864 k-points, spin-polarised): 4.2 min on 4 vCPUs (Intel Xeon).", "r²SCAN single point, 25 runs (spin-polarised): from 10 min (6 atoms, 864 k-points) to 90 min (24 atoms, 216 k-points) on 16 vCPUs (Intel Xeon), summing to 15 h.", "r²SCAN single point, 2 runs (24 atoms, 216 k-points, spin-polarised): 1.8 to 4.2 h each on 32 vCPUs (Intel Xeon).", "r²SCAN single point, with its SCF unconverged, 4 runs (24 atoms, 216 k-points, spin-polarised): 67 min to 2.4 h each on 16 vCPUs (Intel Xeon), summing to 6.4 h.", "phonopy, phonon spectrum and thermal properties from given force constants (6 atoms): 2 s on 4 vCPUs (AMD EPYC).", "Together these used 540 vCPU-hours."]}}